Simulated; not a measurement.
{"subject": "Diffusion of Sn along the Σ9 (114)[1-10] symmetric tilt boundary of Rh (fcc)", "series": ["Solutes and the host's own atoms diffusing along the Σ9 (114)[1-10] symmetric tilt boundary of Rh (fcc), in which the moving element changes", "Diffusion of Sn along grain boundaries of Rh (fcc), in which the boundary changes", "Diffusion of Sn along the Σ9 (114)[1-10] symmetric tilt boundary of metals, in which the host changes"], "method": "Plane-wave PAW r²SCAN, at a cutoff of 450 eV, with no spin–orbit coupling, zero-point energy, tunnelling or entropy. The periodic cell has 216 sites and one defect, 10.7 Å from its images. Its size is fixed, as are the atoms at its second boundary, 12.3 Å away. The perfect crystal's cell has 108 sites, and meshes that are about as dense. A learned potential proposed the defect's forms and the hops between them, some of several atoms at once, within about 4.5 Å of the boundary. An optimiser of ours then relaxed on r²SCAN's forces the forms that might be lowest, and the forms and saddles of the lowest routes, aiming at 0.03 eV/Å, on 4 k-points and with a Gaussian smearing of 0.25 eV. Those runs had no spin. It passed by those of the host's hops that the potential, corrected by the case's DFT results, put about 0.3 eV or more under their route's top. Hops in which atoms pass from site to site in a ring round the cell were left out. Each relaxed hop was traced from end to end, in steps that move no atom by more than about 1 Å, so a short one may have no points but its ends and its top. No frequencies were calculated. Each energy is a single point on 20 k-points, with a search for lower electronic states, extrapolated from a smearing of 0.15 eV. There the program solves a few k-points and interpolates to the rest, and the search's trials take a coarser mesh. The other methods are such single points on r²SCAN's deciding structures, on 20 k-points, scaled to their own volume of Rh: PBEsol (360 eV, lengths × 0.9943) and RPBE (360 eV, lengths × 1.0142). Lengths, charges and moments are r²SCAN's. A route is a chain of hops that carries Sn on without end, at least partly along the named direction, and its migration barrier is its highest point over that defect's lowest form. A guest and its vacancy or extra atom travel together, within about half the cell's width, so routes on which they part are left out. Each activation energy counts from the lowest state in its own cell, so where the boundary binds the mover it can have a higher one than the crystal and still carry more. An activation energy adds the cost of forming that defect from the lowest state of Sn in the same cell, with the host's atoms taken from or given to the perfect crystal.", "known_errors": "In random cases without a gap, a second search, twice as hard and on another potential, changed the easiest direction's value by 0.03 eV on average (2% of the mean value), and by over 0.1 eV in 4 of 32, and the other direction's by 0.02 eV on average (1% of the mean value), and by over 0.1 eV in 3 of 32. In tests, mostly of metals' grain boundaries, a new search in a cell of about twice the area changed the easiest direction's value by 0.15 eV on average (8% of the mean value), and by over 0.1 eV in 7 of 12, and the other direction's by 0.13 eV on average (6% of the mean value), and by over 0.1 eV in 3 of 11. One ordered boundary or interface at 0 K isn't a real one, which is more disordered and has many routes.", "lab_check": "This sort missed its lab check, of activation energies in metals. Differences between guests in one metal were off by 0.41 eV, or 148% of their measured size. Differences between metals' self-diffusion were off by 0.50 eV, or 54% of their measured size. Most guests' measurements are of the triple product, which includes segregation, and were compared with the route's top over the guest in the perfect crystal. The median of three of our higher-energy boundaries stood for a polycrystal. Each was taken in its easiest direction, though a real polycrystal needs the harder ones too.", "clean_boundary": {"method": "r²SCAN", "crystal": "fcc", "sigma": 9, "disorientation_deg": 38.94, "energy_J_m2": 1.258, "excess_volume_A": 0.16, "work_of_separation_J_m2": 4.35, "roomiest_hole_radius_A": 2.01, "roomiest_hole_radius_in_the_bulk_A": 1.9, "repeat_in_coincidence_cells": 1, "found_by": "A search of 1,774 trials on interatomic potentials, ranked by the learned PET-MAD, varied the grains' slide, the boundary's number of atoms and its repeat, at the crystal's composition. r²SCAN relaxed the lowest candidates, and this is the lowest of those that ended soundly, or the simplest that ties with it. Another form lies within 3% of its energy."}, "doubts": ["Some of these results are doubtful; see the notes after them."], "in_the_perfect_crystal": [{"defect": "Sn on a site", "searched": {"PET-MAD": {"starts": 5, "forms": 1}, "r²SCAN": {"forms": 1}}, "forms": [{"form": "A", "Sn": {"neighbours_A": {"Rh": [2.73, 2.73, 2.73, 2.73, 2.73, 2.73, 2.73, 2.73, 2.73, 2.73, 2.73, 2.73]}, "next_atom_beyond_those_A": 3.8, "Voronoi_volume_A3": 14.4, "from_the_nearest_Rh_site_A": 0.0, "Bader_charge_e": 0.91}, "over_the_lowest_form_eV": {"r²SCAN": 0.0}}], "lowest_form_over_the_lowest_state_of_Sn_here_eV": {"r²SCAN": 0.0, "PBEsol": 0.0, "RPBE": 0.0}}, {"defect": "Sn in place of Rh, with one Rh vacancy", "searched": {"PET-MAD": {"starts": 20, "forms": 4, "paths": 9}, "r²SCAN": {"forms": 2, "paths": 2, "further_tops_looked_at": 1}}, "forms": [{"form": "A", "Sn": {"neighbours_A": {"Rh": [2.67, 2.67, 2.67, 2.67, 2.73, 2.73, 2.79, 2.79, 2.79, 2.79, 2.84]}, "next_atom_beyond_those_A": 3.66, "Voronoi_volume_A3": 15.8, "from_the_nearest_Rh_site_A": 0.15, "Bader_charge_e": 0.87}, "emptiest_Rh_site_before_it_was_emptied": {"neighbours_A": {"Rh": [2.69, 2.69, 2.69, 2.69, 2.69, 2.69, 2.69, 2.69, 2.69, 2.69, 2.69, 2.69]}, "next_atom_beyond_those_A": 3.8, "Voronoi_volume_A3": 13.7}, "nearest_atom_to_that_site_now_A": 2.54, "Sn_to_that_A": 2.54, "over_the_lowest_form_eV": {"r²SCAN": 0.0}}, {"form": "B", "Sn": {"neighbours_A": {"Rh": [2.72, 2.72, 2.72, 2.73, 2.73, 2.73, 2.74, 2.74, 2.74, 2.74, 2.75, 2.75]}, "next_atom_beyond_those_A": 3.79, "Voronoi_volume_A3": 14.5, "from_the_nearest_Rh_site_A": 0.01, "Bader_charge_e": 0.89}, "emptiest_Rh_site_before_it_was_emptied": {"neighbours_A": {"Rh": [2.69, 2.69, 2.69, 2.69, 2.69, 2.69, 2.69, 2.69, 2.69, 2.69, 2.69, 2.69]}, "next_atom_beyond_those_A": 3.8, "Voronoi_volume_A3": 13.7}, "nearest_atom_to_that_site_now_A": 2.61, "Sn_to_that_A": 4.64, "over_the_lowest_form_eV": {"r²SCAN": 0.31}}], "lowest_form_over_the_lowest_state_of_Sn_here_eV": {"r²SCAN": 1.5, "PBEsol": 1.69, "RPBE": 1.39}, "main_hops": [{"hop": 1, "between_forms": ["A", "A"], "atoms_that_move_A": [["Sn", 2.4]], "Sn_at_the_top": {"neighbours_A": {"Rh": [2.49, 2.49, 2.49, 2.49]}, "next_atom_beyond_those_A": 2.97, "Voronoi_volume_A3": 17.8, "Bader_charge_e": 0.93}, "top_over_its_two_ends_eV": {"r²SCAN": [0.87, 0.87]}, "top_over_the_lowest_form_eV": {"r²SCAN": 0.87}}, {"hop": 2, "between_forms": ["A", "B"], "atoms_that_move_A": [["Rh", 2.58]], "Rh_at_the_top": {"neighbours_A": {"Rh": [2.45, 2.46, 2.47, 2.48, 2.87, 2.9, 2.93, 2.94]}, "next_atom_beyond_those_A": 3.42, "Voronoi_volume_A3": 17.2, "Bader_charge_e": 0.07}, "top_over_its_two_ends_eV": {"r²SCAN": [1.92, 1.62]}, "top_over_the_lowest_form_eV": {"r²SCAN": 1.92}}], "lowest_route_in_any_direction": {"hops_in_a_repeat": 7, "repeat_A": 2.69, "highest_hop": 2, "migration_barrier_eV": {"r²SCAN": 1.92, "PBEsol": 2.06, "RPBE": 1.77}}}, {"defect": "Sn as an interstitial, or on a site beside an interstitial Rh atom", "not_calculated": "The learned potential put this defect's forms, and any routes that it found, over 1 eV above another's."}], "at_the_boundary": [{"defect": "Sn on a site", "searched": {"PET-MAD": {"starts": 26, "forms": 10}, "r²SCAN": {"forms": 1}}, "forms": [{"form": "A", "Sn": {"height_A": 2.2, "neighbours_A": {"Rh": [2.69, 2.69, 2.78, 2.82, 2.86, 2.87, 2.88, 2.88, 2.89, 2.89, 2.9, 2.9, 3.01]}, "next_atom_beyond_those_A": 3.84, "Voronoi_volume_A3": 15.9, "from_the_nearest_Rh_site_A": 0.02, "Bader_charge_e": 0.85}, "over_the_lowest_form_eV": {"r²SCAN": 0.0}}], "lowest_form_over_the_lowest_state_of_Sn_here_eV": {"r²SCAN": 0.0, "PBEsol": 0.0, "RPBE": 0.0}}, {"defect": "Sn in place of Rh, with one Rh vacancy", "searched": {"PET-MAD": {"starts": 242, "forms": 220, "paths": 526}, "r²SCAN": {"forms": 23, "paths": 18, "further_tops_looked_at": 5}}, "forms": [{"form": "A", "Sn": {"height_A": 2.19, "neighbours_A": {"Rh": [2.69, 2.69, 2.79, 2.79, 2.82, 2.82, 2.86, 2.94, 2.94, 2.97, 2.97, 2.98]}, "next_atom_beyond_those_A": 3.78, "Voronoi_volume_A3": 16.8, "from_the_nearest_Rh_site_A": 0.11, "Bader_charge_e": 0.81}, "emptiest_Rh_site_before_it_was_emptied": {"height_A": 1.73, "neighbours_A": {"Rh": [2.59, 2.59, 2.63, 2.63, 2.66, 2.66, 2.69, 2.69, 2.71, 2.71, 2.79, 2.9]}, "next_atom_beyond_those_A": 3.73, "Voronoi_volume_A3": 13.7}, "nearest_atom_to_that_site_now_A": 2.53, "Sn_to_that_A": 2.69, "over_the_lowest_form_eV": {"r²SCAN": 0.0}}, {"form": "B", "Sn": {"height_A": 2.16, "neighbours_A": {"Rh": [2.69, 2.71, 2.72, 2.82, 2.83, 2.89, 2.89, 2.9, 2.91, 2.92, 2.94, 2.95]}, "next_atom_beyond_those_A": 3.72, "Voronoi_volume_A3": 16.9, "from_the_nearest_Rh_site_A": 0.13, "Bader_charge_e": 0.83}, "emptiest_Rh_site_before_it_was_emptied": {"height_A": 1.08, "neighbours_A": {"Rh": [2.57, 2.58, 2.58, 2.67, 2.67, 2.69, 2.69, 2.83, 2.83, 2.83, 2.83, 2.9]}, "next_atom_beyond_those_A": 3.63, "Voronoi_volume_A3": 14.1}, "nearest_atom_to_that_site_now_A": 2.46, "Sn_to_that_A": 2.7, "over_the_lowest_form_eV": {"r²SCAN": 0.04}}, {"form": "C", "Sn": {"height_A": 2.13, "neighbours_A": {"Rh": [2.7, 2.7, 2.76, 2.81, 2.81, 2.82, 2.82, 2.83, 2.91, 2.91, 2.95, 2.95]}, "next_atom_beyond_those_A": 3.83, "Voronoi_volume_A3": 16.2, "from_the_nearest_Rh_site_A": 0.1, "Bader_charge_e": 0.82}, "emptiest_Rh_site_before_it_was_emptied": {"height_A": 0.66, "neighbours_A": {"Rh": [2.57, 2.58, 2.58, 2.6, 2.63, 2.63, 2.69, 2.69, 2.71, 2.71, 3.01]}, "next_atom_beyond_those_A": 3.61, "Voronoi_volume_A3": 13.9}, "nearest_atom_to_that_site_now_A": 2.5, "Sn_to_that_A": 2.9, "over_the_lowest_form_eV": {"r²SCAN": 0.09}}, {"form": "D", "Sn": {"height_A": 0.15, "neighbours_A": {"Rh": [2.58, 2.67, 2.67, 2.69, 2.71, 2.74, 2.79, 2.8, 2.86, 3.11, 3.18, 3.25]}, "next_atom_beyond_those_A": 3.79, "Voronoi_volume_A3": 16.4, "from_the_nearest_Rh_site_A": 0.33, "Bader_charge_e": 0.83}, "emptiest_Rh_site_before_it_was_emptied": {"height_A": 0.66, "neighbours_A": {"Rh": [2.57, 2.58, 2.58, 2.6, 2.63, 2.63, 2.69, 2.69, 2.71, 2.71, 3.01]}, "next_atom_beyond_those_A": 3.61, "Voronoi_volume_A3": 13.9}, "nearest_atom_to_that_site_now_A": 2.36, "Sn_to_that_A": 2.36, "over_the_lowest_form_eV": {"r²SCAN": 0.24}}, {"form": "E", "Sn": {"height_A": 2.19, "neighbours_A": {"Rh": [2.76, 2.8, 2.8, 2.82, 2.82, 2.83, 2.83, 2.97, 2.97, 2.98, 2.99, 3.0]}, "next_atom_beyond_those_A": 3.69, "Voronoi_volume_A3": 18.2, "from_the_nearest_Rh_site_A": 0.2, "Bader_charge_e": 0.82}, "emptiest_Rh_site_before_it_was_emptied": {"height_A": 2.22, "neighbours_A": {"Rh": [2.69, 2.69, 2.75, 2.79, 2.8, 2.8, 2.83, 2.83, 2.84, 2.84, 2.85, 2.85, 3.01]}, "next_atom_beyond_those_A": 3.84, "Voronoi_volume_A3": 15.2}, "nearest_atom_to_that_site_now_A": 2.49, "Sn_to_that_A": 2.49, "over_the_lowest_form_eV": {"r²SCAN": 0.27}}, {"form": "F", "Sn": {"height_A": 2.21, "neighbours_A": {"Rh": [2.69, 2.7, 2.76, 2.82, 2.87, 2.87, 2.88, 2.88, 2.88, 2.88, 2.89, 2.93, 3.01]}, "next_atom_beyond_those_A": 3.82, "Voronoi_volume_A3": 15.9, "from_the_nearest_Rh_site_A": 0.02, "Bader_charge_e": 0.85}, "emptiest_Rh_site_before_it_was_emptied": {"height_A": 1.08, "neighbours_A": {"Rh": [2.57, 2.58, 2.58, 2.67, 2.67, 2.69, 2.69, 2.83, 2.83, 2.83, 2.83, 2.9]}, "next_atom_beyond_those_A": 3.63, "Voronoi_volume_A3": 14.1}, "nearest_atom_to_that_site_now_A": 2.46, "Sn_to_that_A": 4.73, "over_the_lowest_form_eV": {"r²SCAN": 0.28}}, {"form": "G", "Sn": {"height_A": 0.06, "neighbours_A": {"Rh": [2.62, 2.63, 2.66, 2.67, 2.67, 2.7, 2.73, 2.81, 2.84, 2.99, 3.03]}, "next_atom_beyond_those_A": 3.58, "Voronoi_volume_A3": 15.8, "from_the_nearest_Rh_site_A": 0.14, "Bader_charge_e": 0.83}, "emptiest_Rh_site_before_it_was_emptied": {"height_A": 2.24, "neighbours_A": {"Rh": [2.57, 2.6, 2.62, 2.64, 2.64, 2.67, 2.67, 2.67, 2.67, 2.69, 2.69]}, "next_atom_beyond_those_A": 3.67, "Voronoi_volume_A3": 13.7}, "nearest_atom_to_that_site_now_A": 2.52, "Sn_to_that_A": 2.53, "over_the_lowest_form_eV": {"r²SCAN": 0.48}}, {"form": "H", "Sn": {"height_A": 1.05, "neighbours_A": {"Rh": [2.6, 2.61, 2.63, 2.71, 2.73, 2.73, 2.76, 2.87, 2.87, 2.91, 2.93]}, "next_atom_beyond_those_A": 3.63, "Voronoi_volume_A3": 15.8, "from_the_nearest_Rh_site_A": 0.05, "Bader_charge_e": 0.86}, "emptiest_Rh_site_before_it_was_emptied": {"height_A": 0.06, "neighbours_A": {"Rh": [2.59, 2.59, 2.63, 2.63, 2.67, 2.67, 2.69, 2.69, 2.83, 2.83, 2.85, 2.85]}, "next_atom_beyond_those_A": 3.61, "Voronoi_volume_A3": 14.0}, "nearest_atom_to_that_site_now_A": 2.5, "Sn_to_that_A": 2.79, "over_the_lowest_form_eV": {"r²SCAN": 0.5}}, {"form": "I", "Sn": {"height_A": 0.07, "neighbours_A": {"Rh": [2.58, 2.59, 2.67, 2.67, 2.68, 2.71, 2.74, 2.78, 2.9, 2.93, 2.94]}, "next_atom_beyond_those_A": 3.47, "Voronoi_volume_A3": 15.5, "from_the_nearest_Rh_site_A": 0.06, "Bader_charge_e": 0.85}, "emptiest_Rh_site_before_it_was_emptied": {"height_A": 1.08, "neighbours_A": {"Rh": [2.57, 2.58, 2.58, 2.67, 2.67, 2.69, 2.69, 2.83, 2.83, 2.83, 2.83, 2.9]}, "next_atom_beyond_those_A": 3.63, "Voronoi_volume_A3": 14.1}, "nearest_atom_to_that_site_now_A": 2.44, "Sn_to_that_A": 2.78, "over_the_lowest_form_eV": {"r²SCAN": 0.6}}], "lowest_form_over_the_lowest_state_of_Sn_here_eV": {"r²SCAN": 1.17, "PBEsol": 1.36, "RPBE": 1.11}, "main_hops": [{"hop": 1, "between_forms": ["E", "E"], "atoms_that_move_A": [["Sn", 2.28]], "Sn_at_the_top": {"height_A": 2.15, "neighbours_A": {"Rh": [2.61, 2.63, 2.66, 2.66, 3.0, 3.0, 3.08, 3.08, 3.2, 3.2]}, "next_atom_beyond_those_A": 3.65, "Voronoi_volume_A3": 20.0, "Bader_charge_e": 0.89, "moment_muB": -0.0}, "top_over_its_two_ends_eV": {"r²SCAN": [0.31, 0.31]}, "top_over_the_lowest_form_eV": {"r²SCAN": 0.58}}, {"hop": 2, "between_forms": ["F", "B"], "atoms_that_move_A": [["Rh", 2.61]], "Rh_at_the_top": {"height_A": 1.0, "neighbours_A": {"Rh": [2.38, 2.46, 2.54, 2.6, 2.68, 2.82, 2.95]}, "next_atom_beyond_those_A": 3.14, "Voronoi_volume_A3": 17.4, "Bader_charge_e": 0.07}, "top_over_its_two_ends_eV": {"r²SCAN": [0.96, 1.19]}, "top_over_the_lowest_form_eV": {"r²SCAN": 1.24}}, {"hop": 3, "between_forms": ["F", "E"], "atoms_that_move_A": [["Rh", 2.85]], "Rh_at_the_top": {"height_A": 1.67, "neighbours_A": {"Rh": [2.45, 2.53, 2.53, 2.69, 2.77, 2.8, 2.84, 3.01]}, "next_atom_beyond_those_A": 3.37, "Voronoi_volume_A3": 17.9, "Bader_charge_e": 0.04}, "top_over_its_two_ends_eV": {"r²SCAN": [0.96, 0.97]}, "top_over_the_lowest_form_eV": {"r²SCAN": 1.24}}, {"hop": 4, "between_forms": ["B", "one that isn't listed"], "atoms_that_move_A": [["Rh", 2.35]], "Rh_at_the_top": {"height_A": 0.32, "neighbours_A": {"Rh": [2.41, 2.46, 2.65, 2.68, 2.68]}, "next_atom_beyond_those_A": 3.0, "Voronoi_volume_A3": 17.7, "Bader_charge_e": 0.02}, "top_over_the_lowest_form_eV": {"r²SCAN": 1.25}}, {"hop": 5, "between_forms": ["H", "I"], "atoms_that_move_A": [["Sn", 2.74]], "Sn_at_the_top": {"height_A": 0.51, "neighbours_A": {"Rh": [2.46, 2.51, 2.52, 2.63, 2.66, 2.84, 2.89, 2.96]}, "next_atom_beyond_those_A": 3.22, "Voronoi_volume_A3": 17.4, "Bader_charge_e": 0.9}, "top_over_its_two_ends_eV": {"r²SCAN": [0.77, 0.68]}, "top_over_the_lowest_form_eV": {"r²SCAN": 1.28}}, {"hop": 6, "between_forms": ["one that isn't listed", "one that isn't listed"], "atoms_that_move_A": [["Rh", 2.46]], "Rh_at_the_top": {"height_A": 1.42, "neighbours_A": {"Rh": [2.34, 2.47, 2.48]}, "next_atom_beyond_those_A": 2.88, "Voronoi_volume_A3": 17.1, "Bader_charge_e": 0.08}, "top_over_the_lowest_form_eV": {"r²SCAN": 1.75}}, {"hop": 7, "between_forms": ["one that isn't listed", "one that isn't listed"], "atoms_that_move_A": [["Rh", 2.63]], "Rh_at_the_top": {"height_A": 0.12, "neighbours_A": {"Rh": [2.46, 2.48, 2.65, 2.69, 2.94, 2.96, 2.98], "Sn": [2.55]}, "next_atom_beyond_those_A": 3.35, "Voronoi_volume_A3": 17.5, "Bader_charge_e": -0.1}, "top_over_the_lowest_form_eV": {"r²SCAN": 1.76}}, {"hop": 8, "between_forms": ["G", "I"], "atoms_that_move_A": [["Rh", 2.46]], "Rh_at_the_top": {"height_A": 1.53, "neighbours_A": {"Rh": [2.53, 2.55, 2.56], "Sn": [2.58]}, "next_atom_beyond_those_A": 2.85, "Voronoi_volume_A3": 17.6, "Bader_charge_e": -0.08}, "top_over_its_two_ends_eV": {"r²SCAN": [1.28, 1.17]}, "top_over_the_lowest_form_eV": {"r²SCAN": 1.77}}, {"hop": 9, "between_forms": ["D", "G"], "atoms_that_move_A": [["Rh", 2.55]], "Rh_at_the_top": {"height_A": 1.45, "neighbours_A": {"Rh": [2.36, 2.5], "Sn": [2.53]}, "next_atom_beyond_those_A": 2.81, "Voronoi_volume_A3": 17.7, "Bader_charge_e": -0.05}, "top_over_its_two_ends_eV": {"r²SCAN": [1.56, 1.32]}, "top_over_the_lowest_form_eV": {"r²SCAN": 1.8}}], "lowest_route_along_[1-10]": {"hops_in_a_repeat": 9, "repeat_A": {"[1-10]": 2.69, "[22-1]": 0.0}, "highest_hop": 4, "migration_barrier_eV": {"r²SCAN": 1.25, "PBEsol": 1.38, "RPBE": 1.15}}, "lowest_route_along_[22-1]": {"hops_in_a_repeat": 30, "repeat_A": {"[1-10]": 2.69, "[22-1]": 11.4}, "highest_hop": 9, "migration_barrier_eV": {"r²SCAN": 1.8, "PBEsol": 1.92, "RPBE": 1.64}}}, {"defect": "Sn as an interstitial, or on a site beside an interstitial Rh atom", "searched": {"PET-MAD": {"starts": 174, "forms": 64, "paths": 1341}, "r²SCAN": {"forms": 19, "paths": 14, "further_tops_looked_at": 17}}, "forms": [{"form": "A", "Sn": {"height_A": 2.17, "neighbours_A": {"Rh": [2.54, 2.57, 2.75, 2.78, 2.85, 2.86, 2.87, 2.89, 2.96, 2.96, 3.05, 3.06, 3.12]}, "next_atom_beyond_those_A": 3.67, "Voronoi_volume_A3": 15.8, "from_the_nearest_Rh_site_A": 0.21, "Bader_charge_e": 0.88}, "Rh_atom_farthest_off_a_site": {"height_A": 1.0, "neighbours_A": {"Rh": [2.33, 2.34, 2.37, 2.49, 2.52, 2.66, 2.82, 2.87]}, "next_atom_beyond_those_A": 3.05, "Voronoi_volume_A3": 13.3, "from_the_nearest_Rh_site_A": 1.38}, "Sn_to_that_A": 4.45, "host_atoms_well_off_their_sites": 2, "over_the_lowest_form_eV": {"r²SCAN": 0.0}}, {"form": "B", "Sn": {"height_A": 2.53, "neighbours_A": {"Rh": [2.46, 2.57, 2.58, 2.63, 2.7, 2.86, 2.87, 2.88, 3.03, 3.13]}, "next_atom_beyond_those_A": 3.22, "Voronoi_volume_A3": 15.5, "from_the_nearest_Rh_site_A": 0.51, "Bader_charge_e": 0.9}, "Rh_atom_farthest_off_a_site": {"height_A": 0.87, "neighbours_A": {"Rh": [2.32, 2.35, 2.47, 2.49, 2.73, 2.8, 2.81, 2.96, 3.03], "Sn": [2.46]}, "next_atom_beyond_those_A": 3.45, "Voronoi_volume_A3": 13.4, "from_the_nearest_Rh_site_A": 1.23}, "Sn_to_that_A": 2.46, "host_atoms_well_off_their_sites": 2, "over_the_lowest_form_eV": {"r²SCAN": 0.18}}, {"form": "C", "Sn": {"height_A": 1.03, "neighbours_A": {"Rh": [2.64, 2.65, 2.66, 2.72, 2.72, 2.74, 2.77, 2.87, 2.93, 2.98, 3.03, 3.08]}, "next_atom_beyond_those_A": 3.76, "Voronoi_volume_A3": 15.6, "from_the_nearest_Rh_site_A": 0.06, "Bader_charge_e": 0.86}, "Rh_atom_farthest_off_a_site": {"height_A": 1.1, "neighbours_A": {"Rh": [2.33, 2.35, 2.37, 2.49, 2.58, 2.65, 2.72, 2.96, 2.97]}, "next_atom_beyond_those_A": 3.32, "Voronoi_volume_A3": 13.5, "from_the_nearest_Rh_site_A": 1.5}, "Sn_to_that_A": 3.76, "host_atoms_well_off_their_sites": 2, "over_the_lowest_form_eV": {"r²SCAN": 0.22}}, {"form": "D", "Sn": {"height_A": 2.33, "neighbours_A": {"Rh": [2.7, 2.74, 2.76, 2.78, 2.79, 2.8, 2.81, 2.82, 2.83, 2.84, 2.86, 2.86, 3.21]}, "next_atom_beyond_those_A": 3.82, "Voronoi_volume_A3": 15.4, "from_the_nearest_Rh_site_A": 0.12, "Bader_charge_e": 0.87}, "Rh_atom_farthest_off_a_site": {"height_A": 2.07, "neighbours_A": {"Rh": [2.27, 2.32, 2.41, 2.58, 2.68, 2.83]}, "next_atom_beyond_those_A": 2.88, "Voronoi_volume_A3": 14.2, "from_the_nearest_Rh_site_A": 1.17}, "Sn_to_that_A": 7.37, "host_atoms_well_off_their_sites": 2, "over_the_lowest_form_eV": {"r²SCAN": 0.29}}, {"form": "E", "Sn": {"height_A": 0.29, "neighbours_A": {"Rh": [2.47, 2.57, 2.57, 2.57, 2.58, 2.63, 2.66, 2.84, 2.86, 2.87]}, "next_atom_beyond_those_A": 3.19, "Voronoi_volume_A3": 14.0, "from_the_nearest_Rh_site_A": 0.84, "Bader_charge_e": 0.88}, "Rh_atom_farthest_off_a_site": {"height_A": 1.2, "neighbours_A": {"Rh": [2.31, 2.32, 2.52, 2.57, 2.61, 2.86], "Sn": [2.47]}, "next_atom_beyond_those_A": 3.03, "Voronoi_volume_A3": 14.0, "from_the_nearest_Rh_site_A": 1.56}, "Sn_to_that_A": 2.47, "host_atoms_well_off_their_sites": 1, "over_the_lowest_form_eV": {"r²SCAN": 0.7}}], "lowest_form_over_the_lowest_state_of_Sn_here_eV": {"r²SCAN": 2.91, "PBEsol": 3.29, "RPBE": 2.74}, "main_hops": [{"hop": 1, "between_forms": ["A", "B"], "atoms_that_move_A": [["Rh", 2.22], ["Sn", 2.15], ["Rh", 1.97], ["Rh", 1.7], ["Rh", 0.97], ["Rh", 0.92]], "Sn_at_the_top": {"height_A": 2.13, "neighbours_A": {"Rh": [2.49, 2.51, 2.68, 2.69, 2.83, 2.84, 2.85, 3.01, 3.02, 3.13, 3.13, 3.16]}, "next_atom_beyond_those_A": 3.59, "Voronoi_volume_A3": 16.1, "Bader_charge_e": 0.89}, "top_over_its_two_ends_eV": {"r²SCAN": [0.39, 0.21]}, "top_over_the_lowest_form_eV": {"r²SCAN": 0.39}}, {"hop": 2, "between_forms": ["A", "B"], "atoms_that_move_A": [["Rh", 2.05], ["Rh", 1.97], ["Rh", 1.02], ["Rh", 0.92]], "Rh_at_the_top": {"height_A": 2.28, "neighbours_A": {"Rh": [2.33, 2.36, 2.49, 2.53, 2.59]}, "next_atom_beyond_those_A": 2.91, "Voronoi_volume_A3": 14.8, "Bader_charge_e": 0.04}, "top_over_its_two_ends_eV": {"r²SCAN": [0.45, 0.27]}, "top_over_the_lowest_form_eV": {"r²SCAN": 0.45}}, {"hop": 3, "between_forms": ["D", "one that isn't listed"], "atoms_that_move_A": [["Rh", 1.37], ["Rh", 1.07], ["Rh", 0.8]], "Rh_at_the_top": {"height_A": 1.59, "neighbours_A": {"Rh": [2.28, 2.3, 2.34]}, "next_atom_beyond_those_A": 2.6, "Voronoi_volume_A3": 13.7, "Bader_charge_e": 0.04}, "top_over_the_lowest_form_eV": {"r²SCAN": 0.46}}, {"hop": 4, "between_forms": ["A", "D"], "atoms_that_move_A": [["Rh", 1.68], ["Rh", 1.43], ["Rh", 1.21], ["Rh", 1.15]], "Rh_at_the_top": {"height_A": 0.67, "neighbours_A": {"Rh": [2.35, 2.43, 2.49, 2.54, 2.55, 2.62, 2.64, 2.84]}, "next_atom_beyond_those_A": 3.02, "Voronoi_volume_A3": 13.6, "Bader_charge_e": 0.02}, "top_over_its_two_ends_eV": {"r²SCAN": [0.55, 0.25]}, "top_over_the_lowest_form_eV": {"r²SCAN": 0.55}}, {"hop": 5, "between_forms": ["one that isn't listed", "one that isn't listed"], "atoms_that_move_A": [["Sn", 1.88], ["Rh", 1.79], ["Rh", 1.75], ["Rh", 1.56], ["Rh", 1.05], ["Rh", 0.92], ["Rh", 0.89]], "Sn_at_the_top": {"height_A": 1.66, "neighbours_A": {"Rh": [2.45, 2.48, 2.53, 2.59, 2.61, 2.76, 2.88, 2.95, 3.0, 3.1]}, "next_atom_beyond_those_A": 3.55, "Voronoi_volume_A3": 15.0, "Bader_charge_e": 0.86}, "top_over_the_lowest_form_eV": {"r²SCAN": 1.11}}, {"hop": 6, "between_forms": ["C", "E"], "atoms_that_move_A": [["Rh", 2.51], ["Sn", 2.11], ["Rh", 2.08], ["Rh", 1.41], ["Rh", 1.14], ["Rh", 0.83]], "Sn_at_the_top": {"height_A": 0.47, "neighbours_A": {"Rh": [2.42, 2.46, 2.52, 2.53, 2.61, 2.66, 2.7, 2.81, 2.82]}, "next_atom_beyond_those_A": 3.05, "Voronoi_volume_A3": 13.9, "Bader_charge_e": 0.89}, "top_over_its_two_ends_eV": {"r²SCAN": [1.0, 0.52]}, "top_over_the_lowest_form_eV": {"r²SCAN": 1.22}}, {"hop": 7, "between_forms": ["A", "one that isn't listed"], "atoms_that_move_A": [["Rh", 2.75], ["Rh", 2.62], ["Sn", 2.57], ["Rh", 2.35], ["Rh", 2.04], ["Rh", 1.99], ["Rh", 1.23], ["Rh", 1.15]], "Sn_at_the_top": {"height_A": 0.78, "neighbours_A": {"Rh": [2.4, 2.46, 2.46, 2.51, 2.54, 2.77, 2.77, 2.83, 2.94, 2.97]}, "next_atom_beyond_those_A": 3.43, "Voronoi_volume_A3": 13.8, "Bader_charge_e": 0.89}, "top_over_the_lowest_form_eV": {"r²SCAN": 1.23}}], "lowest_route_along_[1-10]": {"hops_in_a_repeat": 7, "repeat_A": {"[1-10]": 2.69, "[22-1]": 0.0}, "highest_hop": 4, "migration_barrier_eV": {"r²SCAN": 0.55, "PBEsol": 0.66, "RPBE": 0.53}}, "lowest_route_along_[22-1]": {"hops_in_a_repeat": 18, "repeat_A": {"[1-10]": 2.69, "[22-1]": 11.4}, "highest_hop": 7, "migration_barrier_eV": {"r²SCAN": 1.23, "PBEsol": 1.29, "RPBE": 1.13}}}], "result": {"in the perfect crystal": {"carried_in_r²SCAN_by": "Sn in place of Rh, with one Rh vacancy", "activation_energy_eV": {"r²SCAN": 3.42, "PBEsol": 3.75, "RPBE": 3.16}}, "along [1-10]": {"carried_in_r²SCAN_by": "Sn in place of Rh, with one Rh vacancy", "activation_energy_eV": {"r²SCAN": 2.42, "PBEsol": 2.74, "RPBE": 2.26}}, "along [22-1]": {"carried_in_r²SCAN_by": "Sn in place of Rh, with one Rh vacancy", "activation_energy_eV": {"r²SCAN": 2.97, "PBEsol": 3.28, "RPBE": 2.75}}, "segregation_energy_eV_negative_if_bound": {"r²SCAN": -0.64, "PBEsol": -0.7, "RPBE": -0.6}, "easiest_top_over_the_lowest_state_in_the_perfect_crystal_eV": {"r²SCAN": 1.78, "PBEsol": 2.05, "RPBE": 1.66}, "easiest_direction_less_the_perfect_crystal_eV": {"r²SCAN": -1.0, "PBEsol": -1.01, "RPBE": -0.91}, "agreement": "The methods agree on the sign. In r²SCAN, PBEsol and RPBE the activation energy is lower along the boundary. They span 0.10 eV, or 10% of the largest.", "with_the_segregation_energy_counted": {"about": "That difference plus the segregation energy is the change in the activation energy of the flux of Sn, while it's dilute and in equilibrium with the perfect crystal. A strongly bound one soon fills its sites, and then gains less.", "easiest_direction_less_the_perfect_crystal_eV": {"r²SCAN": -1.64, "PBEsol": -1.7, "RPBE": -1.51}, "agreement": "The methods agree on the sign. In r²SCAN, PBEsol and RPBE that flux has a lower activation energy along the boundary. They span 0.19 eV, or 11% of the largest."}, "log10_rates": {"about": "The common logarithm of (kT/h) exp(−E/kT), per second, with that activation energy as E. The prefactor is assumed, and entropies and correlation are left out, so it may be off by a few powers of ten.", "at_100_C": {"easiest direction": {"r²SCAN": -19.8, "PBEsol": -24.1, "RPBE": -17.6, "spread": 6.5}, "perfect crystal": {"r²SCAN": -33.3, "PBEsol": -37.8, "RPBE": -29.8, "spread": 8.0}}, "at_400_C": {"easiest direction": {"r²SCAN": -5.0, "PBEsol": -7.4, "RPBE": -3.8, "spread": 3.6}, "perfect crystal": {"r²SCAN": -12.5, "PBEsol": -14.9, "RPBE": -10.5, "spread": 4.4}}}}, "structures": {"of": "Sn in place of Rh, with one Rh vacancy, at the boundary, relaxed in r²SCAN", "cell_A": [[10.7498, 0.0, 0.0], [5.3749, 11.4019, 0.0], [0.0, 0.0, 24.5042]], "boundary_at_z_A": 12.25, "symbols": "Rh Rh Rh Rh Rh Rh Rh Rh Rh Rh Rh Rh Rh Rh Rh Rh Rh Rh Rh Rh Rh Rh Rh Rh Rh Rh Rh Rh Rh Rh Rh Rh Rh Rh Rh Rh Rh Rh Rh Rh Rh Rh Rh Rh Rh Rh Rh Rh Rh Rh Rh Rh Rh Rh Rh Rh Rh Rh Rh Rh Rh Rh Rh Rh Rh Rh Rh Rh Rh Rh Rh Rh Rh Rh Rh Rh Rh Rh Rh Rh Rh Rh Rh Rh Rh Rh Rh Rh Rh Rh Rh Rh Rh Rh Rh Rh Rh Rh Rh Rh Rh Rh Rh Rh Rh Rh Rh Rh Rh Rh Rh Rh Rh Rh Rh Rh Rh Rh Rh Rh Rh Rh Rh Rh Rh Rh Rh Rh Rh Rh Rh Rh Rh Rh Rh Rh Rh Rh Rh Rh Rh Rh Rh Rh Rh Rh Rh Rh Rh Rh Rh Rh Rh Rh Rh Rh Rh Rh Rh Rh Rh Rh Rh Rh Rh Rh Rh Rh Rh Rh Rh Rh Rh Rh Rh Rh Rh Rh Rh Rh Rh Rh Rh Rh Rh Rh Rh Rh Rh Rh Rh Rh Rh Rh Rh Rh Rh Rh Rh Rh Rh Rh Rh Rh Rh Rh Rh Rh Rh Rh Rh Rh Rh Rh Sn", "lowest_form_A": [[0.67, 2.84, 0.06], [0.67, 10.68, 0.66], [0.67, 6.33, 1.08], [2.02, 1.38, 1.73], [0.67, 7.08, 22.78], [2.02, 0.63, 23.42], [2.02, 4.98, 23.85], [2.02, 8.54, 24.44], [3.36, 2.84, 0.06], [3.36, 10.68, 0.66], [3.36, 6.33, 1.08], [4.7, 1.38, 1.73], [3.36, 7.08, 22.78], [4.7, 0.63, 23.42], [4.7, 4.98, 23.85], [4.7, 8.54, 24.44], [6.05, 2.84, 0.06], [6.05, 10.68, 0.66], [6.05, 6.33, 1.08], [7.39, 1.38, 1.73], [6.05, 7.08, 22.78], [7.39, 0.63, 23.42], [7.39, 4.98, 23.85], [7.39, 8.54, 24.44], [8.73, 2.84, 0.06], [8.73, 10.68, 0.66], [8.73, 6.33, 1.08], [10.08, 1.38, 1.73], [8.73, 7.08, 22.78], [10.08, 0.63, 23.42], [10.08, 4.98, 23.85], [10.08, 8.54, 24.44], [2.02, 4.12, 2.23], [0.67, 8.62, 2.24], [0.67, 11.06, 3.2], [2.02, 6.62, 3.38], [0.67, 2.26, 3.84], [2.02, 9.16, 4.45], [0.67, 4.72, 4.65], [2.02, 0.36, 5.33], [0.68, 7.22, 5.63], [2.02, 2.83, 6.13], [0.67, 9.86, 6.64], [2.02, 5.3, 6.94], [0.66, 0.95, 7.56], [2.02, 7.91, 7.82], [0.67, 3.45, 8.38], [2.02, 10.47, 8.9], [0.7, 5.99, 9.08], [0.68, 8.45, 10.03], [0.67, 10.75, 11.2], [0.69, 6.36, 11.56], [0.69, 2.97, 12.19], [2.02, 8.52, 12.34], [2.02, 0.76, 12.9], [2.02, 5.11, 13.34], [0.67, 10.06, 13.96], [0.67, 7.3, 14.51], [2.02, 2.81, 14.48], [2.02, 0.36, 15.45], [0.67, 4.8, 15.64], [2.02, 9.16, 16.08], [0.67, 2.25, 16.7], [2.02, 6.7, 16.91], [0.67, 11.04, 17.57], [2.02, 4.19, 17.89], [0.67, 8.57, 18.38], [2.02, 1.53, 18.88], [0.67, 6.09, 19.18], [2.02, 10.44, 19.85], [0.67, 3.47, 20.06], [2.01, 7.98, 20.66], [0.67, 0.92, 21.13], [2.02, 5.37, 21.31], [2.02, 2.93, 22.27], [0.67, 9.83, 22.28], [4.7, 4.12, 2.22], [3.36, 8.62, 2.24], [3.36, 11.06, 3.2], [4.7, 6.62, 3.37], [3.36, 2.26, 3.84], [4.7, 9.16, 4.44], [3.36, 4.72, 4.65], [4.71, 0.36, 5.32], [3.36, 7.22, 5.63], [4.71, 2.84, 6.11], [3.36, 9.86, 6.64], [4.7, 5.32, 6.92], [3.37, 0.96, 7.56], [4.69, 7.91, 7.83], [3.36, 3.45, 8.38], [4.7, 10.47, 8.9], [3.33, 5.99, 9.08], [3.36, 8.45, 10.03], [4.7, 1.59, 10.07], [4.7, 4.3, 10.5], [3.36, 10.75, 11.2], [3.34, 6.36, 11.56], [3.34, 2.97, 12.19], [4.69, 8.49, 12.35], [4.69, 0.76, 12.9], [4.7, 5.12, 13.36], [3.36, 10.06, 13.96], [3.36, 7.3, 14.51], [4.7, 2.8, 14.5], [4.7, 0.36, 15.44], [3.36, 4.8, 15.64], [4.7, 9.16, 16.09], [3.36, 2.25, 16.7], [4.7, 6.7, 16.91], [3.36, 11.04, 17.57], [4.7, 4.19, 17.89], [3.36, 8.57, 18.38], [4.7, 1.53, 18.88], [3.36, 6.09, 19.18], [4.7, 10.44, 19.85], [3.36, 3.47, 20.07], [4.7, 7.98, 20.66], [3.36, 0.92, 21.13], [4.7, 5.37, 21.31], [4.7, 2.93, 22.26], [3.36, 9.83, 22.28], [7.39, 4.12, 2.23], [6.04, 8.62, 2.24], [6.05, 11.05, 3.2], [7.39, 6.62, 3.37], [6.04, 2.26, 3.85], [7.39, 9.16, 4.45], [6.05, 4.72, 4.64], [7.39, 0.36, 5.33], [6.04, 7.21, 5.63], [7.39, 2.84, 6.12], [6.04, 9.85, 6.64], [7.39, 5.31, 6.92], [6.05, 0.96, 7.6], [7.39, 7.91, 7.81], [6.04, 3.42, 8.39], [7.39, 10.47, 8.9], [6.05, 6.02, 9.04], [6.04, 8.46, 10.02], [7.39, 1.56, 10.04], [7.39, 4.29, 10.5], [6.03, 10.71, 11.22], [6.05, 6.39, 11.57], [6.04, 2.89, 12.21], [7.39, 8.52, 12.34], [7.39, 0.75, 12.89], [7.39, 5.1, 13.35], [6.04, 10.04, 13.95], [6.05, 7.3, 14.5], [7.39, 2.8, 14.5], [7.39, 0.36, 15.44], [6.05, 4.8, 15.64], [7.39, 9.16, 16.09], [6.04, 2.25, 16.69], [7.39, 6.7, 16.91], [6.05, 11.04, 17.58], [7.39, 4.19, 17.89], [6.05, 8.56, 18.38], [7.39, 1.54, 18.87], [6.05, 6.09, 19.18], [7.39, 10.44, 19.85], [6.05, 3.47, 20.06], [7.39, 7.98, 20.66], [6.05, 0.92, 21.13], [7.39, 5.37, 21.31], [7.39, 2.92, 22.26], [6.05, 9.83, 22.28], [10.08, 4.12, 2.22], [8.73, 8.62, 2.24], [8.74, 11.05, 3.2], [10.08, 6.62, 3.37], [8.74, 2.26, 3.85], [10.08, 9.16, 4.44], [8.73, 4.72, 4.64], [10.07, 0.36, 5.32], [8.74, 7.21, 5.63], [10.07, 2.84, 6.11], [8.74, 9.85, 6.64], [10.08, 5.32, 6.92], [8.73, 0.96, 7.6], [10.09, 7.91, 7.83], [8.74, 3.42, 8.39], [10.08, 10.47, 8.9], [8.73, 6.02, 9.04], [8.74, 8.46, 10.02], [10.08, 1.59, 10.07], [10.08, 4.3, 10.5], [8.75, 10.71, 11.22], [8.73, 6.39, 11.57], [8.74, 2.89, 12.21], [10.09, 8.49, 12.35], [10.09, 0.76, 12.9], [10.08, 5.12, 13.36], [8.74, 10.04, 13.95], [8.73, 7.3, 14.5], [10.08, 2.8, 14.5], [10.08, 0.36, 15.44], [8.73, 4.8, 15.64], [10.08, 9.16, 16.09], [8.74, 2.25, 16.7], [10.08, 6.7, 16.91], [8.73, 11.04, 17.58], [10.08, 4.19, 17.89], [8.73, 8.56, 18.38], [10.08, 1.53, 18.88], [8.73, 6.09, 19.18], [10.08, 10.44, 19.85], [8.74, 3.47, 20.06], [10.08, 7.98, 20.66], [8.73, 0.92, 21.13], [10.08, 5.37, 21.31], [10.08, 2.93, 22.27], [8.73, 9.83, 22.28], [2.02, 1.68, 10.07]], "top_of_the_easiest_route_A": [[0.67, 2.84, 0.06], [0.67, 10.68, 0.66], [0.67, 6.33, 1.08], [2.02, 1.38, 1.73], [0.67, 7.08, 22.78], [2.02, 0.63, 23.42], [2.02, 4.98, 23.85], [2.02, 8.54, 24.44], [3.36, 2.84, 0.06], [3.36, 10.68, 0.66], [3.36, 6.33, 1.08], [4.7, 1.38, 1.73], [3.36, 7.08, 22.78], [4.7, 0.63, 23.42], [4.7, 4.98, 23.85], [4.7, 8.54, 24.44], [6.05, 2.84, 0.06], [6.05, 10.68, 0.66], [6.05, 6.33, 1.08], [7.39, 1.38, 1.73], [6.05, 7.08, 22.78], [7.39, 0.63, 23.42], [7.39, 4.98, 23.85], [7.39, 8.54, 24.44], [8.73, 2.84, 0.06], [8.73, 10.68, 0.66], [8.73, 6.33, 1.08], [10.08, 1.38, 1.73], [8.73, 7.08, 22.78], [10.08, 0.63, 23.42], [10.08, 4.98, 23.85], [10.08, 8.54, 24.44], [2.01, 4.13, 2.23], [0.67, 8.63, 2.25], [0.67, 11.06, 3.2], [2.01, 6.63, 3.38], [0.67, 2.27, 3.84], [2.02, 9.18, 4.46], [0.66, 4.73, 4.65], [2.01, 0.37, 5.32], [0.67, 7.23, 5.63], [2.01, 2.85, 6.12], [0.66, 9.88, 6.64], [2.01, 5.33, 6.93], [0.65, 0.97, 7.56], [2.01, 7.93, 7.82], [0.66, 3.47, 8.37], [2.0, 10.49, 8.89], [0.66, 6.04, 9.06], [0.65, 8.48, 10.02], [2.0, 4.33, 10.55], [0.61, 10.77, 11.17], [0.67, 6.41, 11.61], [0.65, 2.75, 12.22], [2.01, 8.54, 12.33], [2.1, 0.7, 13.03], [2.02, 5.05, 13.33], [0.68, 10.01, 13.98], [0.68, 7.26, 14.47], [2.02, 2.77, 14.52], [2.02, 0.32, 15.5], [0.67, 4.76, 15.62], [2.04, 9.13, 16.08], [0.66, 2.22, 16.7], [2.02, 6.66, 16.89], [0.69, 11.02, 17.58], [2.02, 4.17, 17.88], [0.69, 8.54, 18.38], [2.02, 1.52, 18.88], [0.68, 6.08, 19.18], [2.03, 10.42, 19.84], [0.68, 3.46, 20.06], [2.02, 7.97, 20.66], [0.68, 0.92, 21.13], [2.02, 5.36, 21.31], [2.02, 2.92, 22.26], [0.68, 9.82, 22.28], [4.7, 4.12, 2.22], [3.35, 8.63, 2.24], [3.35, 11.07, 3.2], [4.7, 6.62, 3.37], [3.36, 2.27, 3.84], [4.7, 9.17, 4.44], [3.35, 4.73, 4.65], [4.71, 0.38, 5.32], [3.36, 7.23, 5.63], [4.7, 2.86, 6.12], [3.36, 9.88, 6.65], [4.7, 5.34, 6.92], [3.36, 0.98, 7.56], [4.71, 7.95, 7.83], [3.35, 3.44, 8.39], [4.71, 10.52, 8.96], [3.35, 6.03, 9.06], [3.36, 8.46, 10.02], [4.67, 1.59, 10.05], [4.69, 4.32, 10.54], [3.23, 10.69, 11.2], [3.37, 6.42, 11.61], [3.37, 2.87, 12.23], [4.72, 8.57, 12.33], [4.72, 0.72, 12.93], [4.72, 5.07, 13.34], [3.39, 10.07, 13.95], [3.37, 7.28, 14.49], [4.72, 2.78, 14.51], [4.72, 0.33, 15.46], [3.37, 4.78, 15.63], [4.72, 9.14, 16.08], [3.37, 2.23, 16.7], [4.71, 6.67, 16.91], [3.37, 11.02, 17.57], [4.71, 4.17, 17.88], [3.37, 8.54, 18.37], [4.71, 1.52, 18.88], [3.36, 6.07, 19.18], [4.71, 10.42, 19.86], [3.36, 3.46, 20.06], [4.7, 7.96, 20.66], [3.36, 0.92, 21.13], [4.71, 5.36, 21.31], [4.71, 2.92, 22.26], [3.36, 9.82, 22.28], [7.39, 4.13, 2.22], [6.04, 8.62, 2.24], [6.04, 11.06, 3.19], [7.38, 6.63, 3.37], [6.04, 2.27, 3.84], [7.38, 9.17, 4.44], [6.04, 4.73, 4.65], [7.38, 0.38, 5.33], [6.03, 7.24, 5.63], [7.38, 2.86, 6.12], [6.04, 9.88, 6.64], [7.38, 5.34, 6.92], [6.03, 0.99, 7.61], [7.38, 7.93, 7.82], [6.03, 3.47, 8.41], [7.38, 10.45, 8.89], [6.05, 6.05, 9.08], [6.04, 8.55, 10.07], [7.36, 1.57, 10.03], [7.4, 4.3, 10.55], [6.05, 6.43, 11.61], [6.06, 2.86, 12.2], [7.4, 8.52, 12.34], [7.36, 0.7, 12.92], [7.4, 5.06, 13.34], [6.06, 10.02, 13.99], [6.06, 7.28, 14.48], [7.41, 2.76, 14.48], [7.4, 0.33, 15.44], [6.06, 4.77, 15.63], [7.41, 9.12, 16.11], [6.06, 2.23, 16.7], [7.4, 6.66, 16.9], [6.04, 11.01, 17.58], [7.4, 4.17, 17.88], [6.05, 8.54, 18.38], [7.4, 1.52, 18.88], [6.06, 6.07, 19.18], [7.39, 10.42, 19.84], [6.05, 3.46, 20.06], [7.39, 7.96, 20.66], [6.05, 0.92, 21.13], [7.4, 5.36, 21.31], [7.39, 2.92, 22.26], [6.05, 9.82, 22.28], [10.08, 4.12, 2.23], [8.73, 8.63, 2.24], [8.73, 11.06, 3.19], [10.07, 6.63, 3.38], [8.73, 2.27, 3.84], [10.06, 9.17, 4.45], [8.72, 4.73, 4.64], [10.06, 0.38, 5.32], [8.73, 7.23, 5.62], [10.06, 2.86, 6.11], [8.72, 9.88, 6.63], [10.06, 5.34, 6.91], [8.72, 0.99, 7.6], [10.07, 7.94, 7.82], [8.71, 3.47, 8.37], [10.05, 10.48, 8.88], [8.73, 6.03, 9.06], [8.71, 8.47, 10.02], [10.01, 1.68, 9.87], [10.08, 4.31, 10.54], [8.69, 10.71, 11.23], [8.74, 6.4, 11.59], [8.77, 2.74, 12.18], [10.08, 8.52, 12.34], [10.72, 0.17, 11.93], [10.08, 5.03, 13.31], [8.75, 10.0, 13.99], [8.74, 7.26, 14.5], [10.08, 2.72, 14.48], [10.09, 0.35, 15.39], [8.75, 4.76, 15.62], [10.09, 9.13, 16.11], [8.75, 2.22, 16.69], [10.09, 6.67, 16.9], [8.75, 11.01, 17.59], [10.08, 4.17, 17.88], [8.75, 8.54, 18.39], [10.08, 1.51, 18.88], [8.74, 6.07, 19.18], [10.09, 10.42, 19.86], [8.74, 3.46, 20.06], [10.08, 7.96, 20.66], [8.74, 0.91, 21.13], [10.08, 5.36, 21.31], [10.08, 2.92, 22.27], [8.74, 9.82, 22.28], [1.95, 1.49, 10.09]]}, "notes_on_the_results": {"doubts": ["For Sn as an interstitial, or on a site beside an interstitial Rh atom, at the boundary: the host can rebuild around it into a structure that is 1.30 eV lower in r²SCAN, at the relaxations' settings. That was set aside, so its forms here are only metastable, and a route through rebuilt ones might have a lower top.", "For Sn as an interstitial, or on a site beside an interstitial Rh atom, at the boundary: its highest hop along [22-1] moves 8 atoms at once, by 16.7 Å in all, in a cell only 10.7 Å wide, so its barrier may depend on that width."]}, "run_times": ["search for forms and paths on the learned potential PET-MAD, 25 runs (107 to 217 atoms): 2 to 3,283 s each on 8 vCPUs (AMD EPYC, AMD EPYC 9755, Intel Xeon).", "search for forms and paths on the learned potential PET-MAD, 3 runs (215 to 217 atoms): 99 to 11,969 s each on 16 vCPUs (AMD EPYC, AMD EPYC 9755).", "force constants on the learned potential PET-MAD, from which DFT's optimiser starts, 30 runs (215 to 217 atoms): 62 to 412 s each on 8 vCPUs (AMD EPYC, AMD EPYC 9755, Intel Xeon).", "r²SCAN relaxations of forms, paths and saddles in the DFT code, 33 runs (215 to 217 atoms): 15 to 390 s each on one H100.", "r²SCAN single point, with a search for lower electronic states, in the DFT code, 36 runs (107 to 217 atoms): 33 to 122 s each on one H100.", "PBEsol stresses of the perfect crystal, for its lattice, in the DFT code (1 atoms): 6 s on 16 vCPUs (AMD EPYC).", "PBEsol single point, with a search for lower electronic states, in the DFT code, 11 runs (215 to 217 atoms): 35 to 50 s each on one H100.", "RPBE stresses of the perfect crystal, for its lattice, in the DFT code (1 atoms): 5 s on 16 vCPUs (AMD EPYC).", "RPBE single point, with a search for lower electronic states, in the DFT code, 11 runs (215 to 217 atoms): 39 to 57 s each on one H100.", "r²SCAN single point, with a search for lower electronic states, in the DFT code, 2 runs (108 to 216 atoms): 39 to 89 s each on one H200.", "PBEsol single point, with a search for lower electronic states, in the DFT code (216 atoms): 39 s on one H200.", "RPBE single point, with a search for lower electronic states, in the DFT code (216 atoms): 42 s on one H200.", "r²SCAN relaxations of forms, paths and saddles in the DFT code, 5 runs (107 to 108 atoms): 267 to 565 s each on 8 vCPUs (AMD EPYC 9755, Intel Xeon 6975P-C).", "PBEsol single point, with a search for lower electronic states, in the DFT code, 4 runs (107 to 108 atoms): 139 to 427 s each on 8 vCPUs (AMD EPYC, AMD EPYC 9755, Intel Xeon 6975P-C).", "RPBE single point, with a search for lower electronic states, in the DFT code, 4 runs (107 to 108 atoms): 259 to 444 s each on 8 vCPUs (AMD EPYC, AMD EPYC 9755)."]}